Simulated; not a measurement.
{"material": "amorphous SiO₂/largely crystalline HfO₂ with an oxide layer of 75% Dy and 25% Ge", "family": "dipole layers between amorphous silica and largely crystalline hafnia", "design": {"dopant": "Ge", "codopant": "Dy", "share": 75}, "added_cations_1e14_per_cm2": {"Dy": 5.44, "Ge": 1.81}, "method": "Learned potentials made this structure. NEP89 quenched the two films, and PET-MAD relaxed them, and then, with every mass set to 25 u, melted the middle of the stack at 5000 K, held it at 3200 K for 4.5 ps, cooled it to 1400 K in 9 ps and then to 100 K, and relaxed it. r²SCAN in our DFT code at 500 eV (PAW, Γ point, dipole correction) then relaxed it for up to 12 steps, towards 0.12 eV/Å. Atoms tagged 0 stayed where the potentials put them, and those tagged 2 moved as one body. The undoped stacks' and crystalline oxides' values were calculated beforehand in our DFT code, with the same PAW files. A threshold shift is the vacuum step of a blank, which is the same stack with a layer of HfO₂, less this stack's. The learned potential is poor for open 4f shells, so it melted Y in place of Dy, and only the DFT relaxation tells the two apart. There Dy is trivalent, with its 4f electrons held in the core, so their levels are left out of the gap.", "check_against_measurements": "This method missed its check: for six elements, differences between mean shifts were 0.32 V off, where 0.25 was allowed and predicting no change gives 0.44. That supports a large change's direction, and not its size. The other quantities are unchecked. Measured with Dy alone, in other stacks: about −0.25 V from a 1 nm cap, of which an unknown share reached the interface (Van Elshocht et al., Journal of Vacuum Science and Technology B 27, 209, 2009). No measured shift was compared for Ge.", "limits": "There is no silicon channel, gate metal or fixed charge, and the layer was put at the interface by hand. The potentials have no explicit long-range electrostatics. PET-MAD's energies favour large dipoles more than r²SCAN's do, so it probably exaggerates differences between layers. The slab's free faces can set its gap. The melt's height is fixed by an assumed volume for each oxide, which the added thickness mostly repeats.", "note": "This is one small glass. Its step scatters from glass to glass by 0.6 to 1.2 V, depending on the layer, so only the mean of many is a prediction. A state's shares are as our DFT code divides it among the atoms, and another division would give other shares.", "caution": "Some of these results are doubtful; see the notes after them.", "zero_of_the_shifts": "The blank only adds HfO₂ to HfO₂, which should shift nothing, yet its vacuum step lies 0.26 ± 0.05 V from that of the stack with no layer, for an unknown cause. So the zero of these shifts is unsure by about that much, and those from the blank were mostly more negative than the measured ones.", "threshold_shift_of_all_cells_V": {"mean": -0.312, "standard_error": 0.073, "cells": 125, "mean_from_the_stack_with_no_layer": -0.043}, "r2SCAN": {"vacuum_step_hafnia_less_silica_eV": -1.296, "slab_gap_eV": 4.474, "highest_filled_state_shares": {"O": 0.95, "Si": 0.0, "Hf": 0.04, "Dy": 0.0, "Ge": 0.0}, "lowest_empty_state_shares": {"O": 0.4, "Si": 0.0, "Hf": 0.58, "Dy": 0.01, "Ge": 0.01}, "threshold_shift_V": 0.151, "largest_force_left_eV_per_angstrom": 0.107, "dopants": {"Dy": {"effective_coordination_number": 5.27, "oxygen_bond_angstrom": 2.277, "share_of_its_oxygens_on_Si": 0.54, "share_of_its_oxygens_on_Hf": 0.54}, "Ge": {"effective_coordination_number": 4.33, "oxygen_bond_angstrom": 1.783, "share_of_its_oxygens_on_Si": 0.56, "share_of_its_oxygens_on_Hf": 0.33}}, "Si_O_Si_bridges": 40, "oxygens_on_one_Si": 16, "O_O_bonds": 0}, "structure_from_the_learned_potentials": {"cell_angstrom": [10.5, 10.5, 29.0], "elements": "O O O O O O O O O Si O O Si Si O Si Si Si O O O O O O O Si O O O O O Si O O O O O O O O O O Si Si Si O Si O O O Si O O O Si Si O O Si Si Si O Si O Si Si O O Si O Si Si O Hf O O Hf Hf Hf O O Hf Hf O O O O Hf O O O O Hf Hf Hf Hf Hf O O O O Hf Hf O O O Hf O Hf O O O Hf Hf O O Hf O O Hf O Hf O O O Hf Hf O O O O O O Hf O O O O O O O O O O Dy O O O Dy O O Ge O O Dy O O Ge O O O O Dy Dy Dy", "tags": "011011101101010001010010001001110010000111001101111111010001000001001111211122121221111211221111112221122222122211212222221212211111221222121111111111111111111111111", "positions_angstrom": [[2.528, 2.356, 7.797], [2.255, 8.087, 10.999], [9.845, 0.549, 10.517], [9.384, 2.866, 5.524], [2.408, 3.567, 12.19], [10.418, 4.427, 12.921], [8.433, 8.122, 16.191], [5.701, 1.542, 8.182], [4.098, 2.118, 10.476], [2.508, 8.639, 9.495], [9.777, 0.232, 5.794], [0.584, 6.08, 11.136], [1.121, 2.605, 8.571], [9.252, 0.478, 12.015], [4.651, 5.591, 5.254], [5.046, 5.304, 8.409], [5.757, 1.38, 6.569], [10.383, 9.802, 9.587], [10.267, 6.33, 7.61], [8.314, 9.643, 12.097], [6.161, 8.542, 7.912], [0.676, 4.146, 8.414], [5.67, 9.965, 12.128], [8.3, 8.687, 6.242], [2.06, 7.514, 8.395], [2.782, 2.344, 6.178], [2.675, 1.042, 12.412], [6.246, 7.569, 5.469], [6.214, 5.723, 7.377], [10.239, 8.47, 10.49], [1.492, 9.92, 9.243], [1.486, 4.17, 13.406], [2.756, 3.814, 5.49], [6.211, 10.37, 6.095], [6.758, 2.214, 10.453], [10.495, 1.789, 7.73], [9.468, 9.701, 8.248], [2.093, 6.323, 6.085], [4.251, 1.66, 5.956], [4.082, 9.034, 9.396], [1.459, 2.249, 10.132], [6.542, 8.226, 10.522], [6.706, 8.83, 6.415], [8.045, 3.649, 6.111], [0.761, 7.644, 11.499], [8.331, 1.729, 12.499], [3.29, 5.213, 6.073], [7.028, 8.038, 13.371], [3.479, 4.883, 16.245], [4.892, 6.598, 9.356], [2.641, 2.199, 11.266], [5.43, 4.006, 9.258], [8.496, 6.592, 12.097], [1.113, 3.144, 14.646], [1.117, 7.121, 7.124], [7.216, 2.788, 11.883], [1.428, 1.684, 5.53], [7.371, 4.934, 5.282], [9.78, 4.975, 8.376], [2.418, 5.962, 15.591], [6.162, 5.963, 5.771], [6.855, 2.518, 6.134], [9.676, 9.382, 6.678], [8.59, 4.231, 7.55], [10.389, 1.69, 6.098], [5.448, 8.129, 9.307], [3.717, 4.89, 7.603], [0.492, 8.458, 6.432], [6.826, 8.929, 11.963], [9.098, 4.992, 9.834], [5.42, 2.422, 9.536], [7.442, 6.431, 13.349], [3.48, 9.038, 23.746], [1.547, 6.309, 19.494], [9.377, 4.116, 16.478], [8.476, 5.962, 14.576], [1.731, 2.637, 23.315], [1.732, 7.886, 23.313], [8.667, 6.503, 19.621], [6.983, 6.597, 23.682], [1.692, 4.701, 18.289], [3.48, 5.222, 22.215], [5.231, 7.885, 23.314], [5.874, 0.492, 15.301], [0.115, 1.478, 16.197], [2.935, 7.459, 15.872], [6.966, 0.39, 19.925], [10.485, 10.472, 22.215], [5.059, 7.873, 17.902], [3.456, 0.098, 20.105], [10.479, 3.787, 23.739], [5.23, 9.352, 21.926], [1.769, 1.259, 19.522], [3.632, 4.012, 18.308], [3.31, 8.815, 17.303], [4.46, 1.271, 16.369], [7.029, 3.985, 17.557], [3.122, 10.343, 15.789], [10.482, 6.598, 23.682], [3.482, 1.347, 23.688], [1.732, 4.101, 21.924], [0.736, 3.308, 16.983], [5.049, 1.214, 19.577], [8.734, 9.356, 21.922], [1.733, 1.375, 21.734], [8.734, 6.627, 21.728], [8.731, 2.635, 23.308], [10.482, 9.039, 23.74], [5.444, 6.617, 19.481], [6.978, 3.786, 23.735], [5.228, 1.373, 21.728], [6.982, 1.346, 23.679], [8.863, 1.273, 19.554], [9.436, 6.396, 16.544], [5.231, 6.624, 21.73], [0.174, 2.365, 18.734], [5.23, 2.636, 23.309], [8.731, 4.104, 21.92], [8.737, 1.376, 21.726], [10.481, 5.221, 22.213], [1.734, 6.623, 21.73], [6.982, 10.47, 22.213], [0.057, 0.28, 20.188], [3.481, 3.788, 23.741], [3.474, 2.628, 19.795], [6.98, 5.221, 22.213], [3.481, 10.47, 22.219], [10.2, 7.073, 18.324], [1.543, 10.31, 18.035], [5.96, 2.793, 12.901], [7.209, 7.923, 19.41], [4.887, 10.423, 17.936], [1.734, 9.35, 21.922], [8.733, 7.888, 23.31], [6.992, 5.408, 20.143], [3.481, 6.596, 23.685], [10.482, 1.346, 23.685], [5.229, 4.102, 21.919], [8.981, 10.44, 17.929], [6.982, 9.037, 23.739], [2.394, 7.873, 18.739], [7.93, 2.813, 18.807], [2.592, 2.381, 17.373], [3.847, 2.312, 14.747], [1.557, 0.848, 14.493], [3.546, 5.569, 19.933], [5.29, 2.555, 17.894], [0.853, 5.763, 15.998], [6.973, 9.166, 17.636], [7.984, 5.777, 17.796], [10.263, 0.279, 13.249], [0.056, 10.422, 17.077], [0.319, 9.464, 15.65], [8.081, 4.129, 12.122], [4.891, 0.919, 13.337], [0.462, 7.956, 13.037], [6.089, 5.629, 13.398], [9.524, 5.282, 11.508], [2.459, 5.382, 13.994], [10.344, 5.424, 20.197], [6.749, 3.68, 15.606], [5.395, 5.088, 18.16], [9.388, 8.798, 14.124], [8.739, 3.684, 14.452], [4.879, 4.242, 14.425]]}, "structure_after_r2SCAN": {"cell_angstrom": [10.5, 10.5, 29.0], "elements": "O O O O O O O O O Si O O Si Si O Si Si Si O O O O O O O Si O O O O O Si O O O O O O O O O O Si Si Si O Si O O O Si O O O Si Si O O Si Si Si O Si O Si Si O O Si O Si Si O Hf O O Hf Hf Hf O O Hf Hf O O O O Hf O O O O Hf Hf Hf Hf Hf O O O O Hf Hf O O O Hf O Hf O O O Hf Hf O O Hf O O Hf O Hf O O O Hf Hf O O O O O O Hf O O O O O O O O O O Dy O O O Dy O O Ge O O Dy O O Ge O O O O Dy Dy Dy", "tags": "011011101101010001010010001001110010000111001101111111010001000001001111211122121221111211221111112221122222122211212222221212211111221222121111111111111111111111111", "positions_angstrom": [[2.528, 2.356, 7.797], [2.256, 8.111, 10.985], [9.778, 0.624, 10.425], [9.384, 2.866, 5.524], [2.364, 3.566, 12.092], [10.323, 4.409, 12.781], [8.317, 8.157, 15.959], [5.701, 1.542, 8.182], [4.083, 2.113, 10.454], [2.496, 8.656, 9.478], [9.777, 0.232, 5.794], [0.542, 6.128, 11.06], [1.121, 2.605, 8.571], [9.171, 0.554, 11.915], [4.651, 5.591, 5.254], [5.046, 5.304, 8.409], [5.757, 1.38, 6.569], [10.376, 9.844, 9.58], [10.267, 6.33, 7.61], [8.187, 9.756, 11.991], [6.161, 8.542, 7.912], [0.676, 4.146, 8.414], [5.555, 9.984, 11.932], [8.3, 8.687, 6.242], [2.06, 7.514, 8.395], [2.782, 2.344, 6.178], [2.594, 1.016, 12.306], [6.246, 7.569, 5.469], [6.214, 5.723, 7.377], [10.238, 8.556, 10.54], [1.482, 9.94, 9.226], [1.391, 4.179, 13.259], [2.756, 3.814, 5.49], [6.211, 10.37, 6.095], [6.757, 2.187, 10.392], [10.495, 1.789, 7.73], [9.468, 9.701, 8.248], [2.093, 6.323, 6.085], [4.251, 1.66, 5.956], [4.065, 9.051, 9.354], [1.413, 2.216, 10.106], [6.528, 8.193, 10.463], [6.706, 8.83, 6.415], [8.045, 3.649, 6.111], [0.768, 7.666, 11.486], [8.315, 1.847, 12.439], [3.29, 5.213, 6.073], [6.948, 8.091, 13.26], [3.312, 4.912, 16.032], [4.849, 6.602, 9.334], [2.605, 2.191, 11.202], [5.427, 4.015, 9.272], [8.456, 6.681, 12.018], [1.023, 3.161, 14.494], [1.117, 7.121, 7.124], [7.16, 2.86, 11.79], [1.428, 1.684, 5.53], [7.371, 4.934, 5.282], [9.78, 4.975, 8.376], [2.256, 5.995, 15.378], [6.162, 5.963, 5.771], [6.855, 2.518, 6.134], [9.676, 9.382, 6.678], [8.59, 4.231, 7.55], [10.389, 1.69, 6.098], [5.415, 8.126, 9.277], [3.717, 4.89, 7.603], [0.492, 8.458, 6.432], [6.738, 8.975, 11.863], [9.057, 5.006, 9.802], [5.405, 2.425, 9.512], [7.309, 6.464, 13.19], [3.311, 8.996, 23.451], [1.363, 6.296, 19.221], [9.224, 4.119, 16.298], [8.298, 5.922, 14.415], [1.562, 2.596, 23.021], [1.562, 7.844, 23.019], [8.496, 6.496, 19.35], [6.814, 6.555, 23.388], [1.527, 4.674, 18.05], [3.311, 5.18, 21.921], [5.062, 7.844, 23.02], [5.786, 0.563, 15.051], [-0.076, 1.486, 15.958], [2.769, 7.488, 15.65], [6.81, 0.343, 19.618], [10.315, 10.431, 21.92], [4.898, 7.886, 17.663], [3.302, 0.065, 19.807], [10.31, 3.746, 23.445], [5.06, 9.311, 21.632], [1.614, 1.247, 19.248], [3.473, 4.007, 18.06], [3.154, 8.842, 17.077], [4.354, 1.293, 16.13], [6.874, 4.01, 17.348], [3.045, 10.347, 15.549], [10.313, 6.557, 23.387], [3.313, 1.306, 23.394], [1.562, 4.06, 21.629], [0.583, 3.312, 16.744], [4.898, 1.197, 19.306], [8.564, 9.315, 21.628], [1.564, 1.333, 21.439], [8.565, 6.586, 21.433], [8.562, 2.594, 23.014], [10.313, 8.998, 23.445], [5.268, 6.61, 19.207], [6.809, 3.744, 23.44], [5.058, 1.332, 21.433], [6.813, 1.305, 23.384], [8.718, 1.26, 19.28], [9.278, 6.427, 16.306], [5.062, 6.583, 21.436], [0.007, 2.337, 18.485], [5.06, 2.594, 23.014], [8.561, 4.063, 21.626], [8.567, 1.335, 21.432], [10.311, 5.18, 21.919], [1.564, 6.582, 21.436], [6.812, 10.428, 21.918], [-0.099, 0.237, 19.899], [3.312, 3.747, 23.447], [3.321, 2.605, 19.538], [6.811, 5.18, 21.919], [3.312, 10.429, 21.925], [10.049, 7.08, 18.093], [1.4, 10.314, 17.76], [5.886, 2.846, 12.773], [7.033, 7.903, 19.172], [4.756, 10.424, 17.674], [1.565, 9.308, 21.627], [8.563, 7.847, 23.016], [6.828, 5.371, 19.844], [3.312, 6.555, 23.391], [10.312, 1.305, 23.391], [5.059, 4.061, 21.625], [8.816, 10.436, 17.665], [6.812, 8.996, 23.444], [2.233, 7.854, 18.483], [7.761, 2.799, 18.566], [2.436, 2.367, 17.119], [3.716, 2.353, 14.543], [1.478, 0.863, 14.347], [3.38, 5.544, 19.66], [5.149, 2.567, 17.651], [0.696, 5.758, 15.775], [6.816, 9.178, 17.433], [7.808, 5.815, 17.52], [10.204, 0.28, 13.101], [-0.11, 10.423, 16.828], [0.232, 9.455, 15.435], [7.958, 4.233, 12.026], [4.792, 0.968, 13.126], [0.464, 7.902, 13.031], [5.92, 5.723, 13.168], [9.474, 5.357, 11.45], [2.328, 5.43, 13.788], [10.164, 5.383, 19.907], [6.583, 3.73, 15.399], [5.224, 5.102, 17.885], [9.301, 8.806, 13.92], [8.586, 3.656, 14.3], [4.743, 4.302, 14.221]]}, "notes_on_the_results": {"known_limit": "Where our DFT code holds a lanthanide's 4f shell in the core, it uses pslibrary's PAW files with an added f projector. That projector was set by agreement with VASP, so a repeat in VASP isn't wholly independent. "}, "run_times": ["melt and quench of 2 cells with the learned potential PET-MAD, 64 runs (165 atoms): 2,456 to 5,057 s each on 4 vCPUs (AMD EPYC, Intel Xeon).", "r²SCAN relaxation in our DFT code, 128 runs (165 atoms): 150 to 1,393 s each on 16 vCPUs (AMD EPYC, Intel Xeon).", "HSE06 single point in our DFT code, 3 runs (165 atoms): 461 to 1,679 s each on 16 vCPUs (AMD EPYC, Intel Xeon)."]}